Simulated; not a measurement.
{"formula": "Sr3GaTi2O9", "space_group": "P-3m1", "property": "optical response and colour of a metal", "method": {"name": "r²SCAN", "program": "dft", "known_error": "In our tests on 21 metals, its reflectance near 633 nm missed the measured one by 4 percentage points in the median, but by 19 to 28 in copper, TiN and AuAl₂, and in an earlier test by 38 in VN."}, "notes": ["The spectrum is that of independent particles, without local fields or spin–orbit coupling. The free electrons' damping isn't calculated, but taken as 0.1 eV. The transitions between bands are smeared by 0.1 eV, and their lifetimes, which would smooth peaks and dips, are left out.", "A reflectance is a flat surface's at normal incidence, and the colour is that of its mirror reflection in daylight. They and ε are means over polarisations. The film is free-standing and has that mean ε, and the sunlight is AM1.5G. The sphere is far smaller than the wavelength, and a value for a range is a mean over photon energy.", "These are the figures of the magnetic order that is given, and can change much with that order. The plasma energy and colour can be far off if the moments are false.", "The lowest plasmon is taken as the first energy at which ε₁ rises through zero with an ε₂ under 2, or under 5 if that zero is sharp. The strongest peak of energy loss can lie far higher.", "The remaining notes are on the crystal's structure and ground state.", "r²SCAN can give a metal moments that are too large, or that the real one lacks, and can choose the wrong order."], "caution": "The crystal's structure or ground state is in some doubt; see the notes after the results.", "structure": {"cell": {"a": 5.524, "c": 6.767}, "sites": [["Sr", "1a", 0, 0, 0], ["Sr", "2d", "1/3", "2/3", 0.333], ["Ga", "1b", 0, 0, 0.5], ["Ti", "2d", "1/3", "2/3", 0.8265], ["O", "3e", 0.5, 0, 0], ["O", "6i", 0.1673, 0.8327, 0.6681]], "relaxed_in": "r²SCAN", "starting_structure": "a calculated one from the Alexandria database"}, "values": {"unscreened_plasma_energy_of_free_electrons_eV": 1.86, "polarisation_of_plasmon_and_onset": "none, as they are those of the mean ε", "lowest_plasmon_eV": 1.03, "interband_onset_eV": null, "width_of_clear_window_above_plasmon_eV": 2.61, "reflectance_percent": {"450 nm": 14, "550 nm": 12, "633 nm": 10, "650 nm": 10}, "permittivity_at_633_nm": {"ε1": 3.8, "ε2": 0.21}, "interband_ε2": {"0.5 eV": 3.7, "0.75 eV": 0.98, "1 eV": 0.39, "1.25 eV": 0.11, "1.5 eV": 0.05, "2 eV": 0.16, "3 eV": 0.04, "5 eV": 5.0}, "colour_CIELAB": {"L*": 41, "a*": -1, "b*": -7, "C*": 7}, "sunlight_absorbed_by_an_opaque_piece_percent": 82, "daylight_through_a_10_nm_film_percent": 96, "width_of_hyperbolic_range_eV": 0.0, "absorption_of_a_small_sphere_in_water_um2_per_um3": {"400 to 700 nm": 0.37, "700 to 1350 nm": 2.4}, "mean_interband_ε2_from_800_to_2500_nm": 0.7}, "ground_state": {"method": "r²SCAN", "program": "dft", "energy_above_hull_meV_per_atom": 42, "magnetic_order": "ferromagnetic", "kind_of_order_is_decided_in_this_method": false}, "notes_on_the_results": {"notes": ["The free electrons' plasma energy is 1.86 eV (1.9 across c and 1.8 along c). With the transitions between bands, the lowest plasmon lies at 1.03 eV, where the mean ε₁ rises through zero and ε₂, with the free electrons' part, is 0.67. By axis, the lowest plasmons are: 1.02 eV across c and 1.04 eV along c.", "Up to 8 eV, the mean ε₂ of the transitions between bands has local peaks of 5.9 at 4.7 eV and 4.1 at 6.5 eV. It is already over 1 at 0.3 eV, the lowest energy that is looked at, so no onset is given. But it falls under 1 higher up. Counting only energies below 5 eV, it stays there longest from 0.75 eV, and that stretch ends at 3.64 eV. It stays under 1 from the plasmon up to 3.64 eV, which is a clear window of 2.61 eV.", "Between 0.5 and 5 eV, a small sphere of it in water absorbs with its most prominent peak at 0.79 eV, where its cross-section for each volume is 53 μm² per μm³ and ε is −3.1 + 1.5i. The sphere's plasmon needs ε₁ near −3.5 and a small ε₂.", "The remaining notes are on the crystal's structure and ground state.", "The magnetic order is undecided, since the lowest states are too close to rank with confidence.", "The ground state's Fermi level lies about 0.3 eV below a gap of about 2.9 eV, with 1 hole between them for every 15 atoms. The crystal's carriers and moments are those of holes in its anions' p bands. A functional without exact exchange spreads such holes too far, and so can a hybrid on the same symmetric structure. A real crystal would probably trap them, on single anions or in bonds between two, and not be a magnetic metal."]}, "run_times": {"this_property": ["r²SCAN single point with independent-particle optics (15 atoms, 486 k-points, 144 bands, k·p interpolation between the k-points, spin-polarised): 55 s on 16 vCPUs (AMD EPYC)."]}}